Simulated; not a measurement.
{"formula": "RbTiO(PO4)", "space_group": "Pna2_1", "property": "point defect", "of": {"defect": "C on O's site", "site": ["O", "4a", 0.1141, 0.8136, 0.5301]}, "method": {"name": "r²SCAN supercell at one k-point, searched from several starting structures in PBEsol, corrected for its size, and set against HSE06's band edges", "program": "VASP 6.6.1, with our DFT code for the band edges and the permittivity, and pydefect 0.10.1 for the correction", "known_error": "Twenty-four acceptors' levels were 0.26 eV from measured ones on average, and mostly too deep; formation energies were 0.5 eV off for Schottky and Frenkel pairs, nearly all in halides, and a like calculation of neutral oxygen vacancies was 0.8 eV off."}, "notes": ["Its structure at a charge of 0 isn't described here, and may differ by bonds that are broken or made. No charge more positive than +4 was calculated, though it may reach one, so a level may be missing, and the formation energy too high. Only the nearest neighbours are listed, so longer bonds may be left out. In such a compound of Ti, HSE06's gap may be too wide as well as too narrow, and the levels' depths err with it. The edges' error also passes into the formation energies of charged states, and of those with a shallow or localised carrier.", "The remaining notes are on the crystal's structure and ground state.", "In a wide-gap oxide of Ti, V, Nb, Ta, Mo or W, the gap in r²SCAN is typically 0 to 15% below the measured edge of absorption, by our tests."], "structure": {"cell": {"a": 12.981, "b": 6.525, "c": 10.551}, "sites": [["Rb", "4a", 0.1064, 0.1912, 0], ["Rb", "4a", 0.1165, 0.7828, 0.2487], ["Ti", "4a", 0.1287, 0.4986, 0.5675], ["Ti", "4a", 0.2466, 0.7622, 0.817], ["P", "4a", 0.0004, 0.3351, 0.3123], ["P", "4a", 0.1799, 0.0029, 0.5602], ["O", "4a", 0.0138, 0.4804, 0.4244], ["O", "4a", 0.0139, 0.5388, 0.6894], ["O", "4a", 0.095, 0.8035, 0.8337], ["O", "4a", 0.0978, 0.203, 0.292], ["O", "4a", 0.1133, 0.1922, 0.5887], ["O", "4a", 0.1141, 0.8136, 0.5301], ["O", "4a", 0.2208, 0.4589, 0.4306], ["O", "4a", 0.2227, 0.5511, 0.6837], ["O", "4a", 0.249, 0.4596, 0.1742], ["O", "4a", 0.2488, 0.5438, 0.9449]], "relaxed_in": "r²SCAN", "starting_structure": "a measured one from the Crystallography Open Database"}, "values": {"host_band_gap_eV": 4.79, "stable_charges": null, "transition_levels": [{"charges": "+4/+1", "above_valence_band_eV": 2.9, "below_conduction_band_eV": 1.89}, {"charges": "+1/0", "above_valence_band_eV": null, "below_conduction_band_eV": null}], "formation_energy_with_fermi_level_at_valence_band_top_eV": {"+4": -8.15, "+2": -2.35, "+1": 0.54, "0": null}, "formation_energy_with_fermi_level_in_mid_gap_eV": null, "growth_for_these_energies": {"favours_the_defect": "most", "chemical_potentials_from_elements_at_0_K_eV": {"C": 0.0, "O": -3.73}, "in_equilibrium_with": ["elemental C", "solid Rb₂Ti₆O₁₃ from the Materials Project", "solid Rb₃P₇ (structure by analogy)", "solid Rb₃PO₄ from the Materials Project"]}, "unpaired_electrons": {"+4": 0, "+1": 1, "0": 0}, "capture_of_a_carrier": {"charge_before": 1, "captures": "hole", "zero_phonon_line_eV": 2.89, "relaxation_energy_eV": 1.27, "mean_phonon_energy_meV": 92, "huang_rhys_factor": null, "classical_barrier_to_nonradiative_capture_eV": 0.52, "emission_peak_if_radiative_eV": 1.62, "emission_width_at_300_K_eV": 0.83}}, "ground_state": {"method": "r²SCAN", "program": "our DFT code", "energy_above_hull_meV_per_atom": 0, "magnetic_order": "none"}, "notes_on_the_results": {"notes": ["Charges from +4 to −2 were calculated, in a supercell of 128 atoms whose images lie 12.4 Å apart. There, at one mean-value k-point, away from Γ, VASP relaxed 24 defect structures with PBEsol, and then, with r²SCAN, the best at each charge that the defect held. A relaxation stops, often at its first step in the second functional, once it is predicted to gain under 4 meV more in the first or 8 meV in the second, and that gain is counted. One that runs out of steps may have up to 50 meV left. The size correction (after Kumagai and Oba) uses a static permittivity of 13 to 28 by axis. Of three sites it is on the one that is lowest at a charge of −2, by 0.23 and 0.54 eV in PBEsol. Its other charges were started only there, and on another site its levels may differ. Of the ten sites that O has, only three were calculated.", "Aligned by the mean electrostatic potential, HSE06's valence-band top lies 0.77 eV below r²SCAN's, and its conduction-band bottom 0.50 eV above r²SCAN's, whose gap is 3.52 eV with the supercell's settings. Unless it is said below, a deep level stays put while those edges move, so its depth changes by that edge's shift.", "The level (+4/+1) takes more than one electron at once (negative U), and there the charge +3 lies 1.76 eV higher and +2 lies 0.00 eV higher.", "At a charge of −2, it has 1 P at 1.63 Å and 1 Ti at 1.85 Å, where O had 1 P at 1.54 Å and 1 Ti at 2.10 Å. At a charge of −1, with one unpaired electron and 66% of the atoms' spin on one C, it has 1 P at 1.68 Å and 1 Ti at 1.97 Å, where O had 1 P at 1.54 Å and 1 Ti at 2.10 Å. At a charge of +1, with one unpaired electron and 56% of the atoms' spin on one C, it has 1 O at 1.38 Å and 1 Ti at 2.03 Å, where O had 1 P at 1.54 Å and 1 Ti at 2.10 Å (of which 1 P is now 1.77 Å away), and lies 0.7 Å off the site, and one O atom has moved 0.8 Å towards the defect's site. At a charge of +4, it has 2 O at 1.23 to 1.30 Å, where O had 1 P at 1.54 Å and 1 Ti at 2.10 Å (of which 1 Ti is now 3.00 Å away and 1 P is now 1.81 Å away), and lies 1.0 Å off the site, and 3 O atoms have moved 1.4 to 1.7 Å off their sites.", "At a charge of +1 the defect can capture a hole from the valence-band top, which frees 2.89 eV. The atoms then move, by 3.4 amu^½ Å in mass-weighted distance, and give 1.27 eV to phonons, so the emission peaks at 1.62 eV. Of that relaxation, 0.37 eV is the correction for the cell's size, mostly for the ions' polarisation beyond it. The motion and its forces are only those within the cell. By the forces that set off that motion, the phonons' mean energy is 92 meV, and so the Huang–Rhys factor is 14. That makes the band 0.80 eV wide at half its height in the cold, and 0.83 eV at 300 K. The two states' parabolas cross 0.52 eV up, which is the classical barrier to capture without light. Any error in HSE06's gap passes into these energies. This capture is at the level (+2/+1), 2.89 eV above the valence-band top and 1.90 eV below the conduction-band bottom. That isn't among the levels above, since the state at a charge of +2 misses being stable by 0.00 eV where it comes nearest. In that state, it has 1 O at 1.28 Å and 1 Ti at 2.11 Å, where O had 1 P at 1.54 Å and 1 Ti at 2.10 Å (of which 1 P is now 1.83 Å away), and lies 0.7 Å off the site, and one O atom has moved 0.8 Å towards the defect's site. Stiff modes rule the phonons' mean energy, and far softer ones the atoms' motion, so that Huang–Rhys factor can't be trusted. The hole is taken from its band's edge, though by this method it first traps itself in this crystal, by 0.91 eV, which would lower the zero-phonon line by as much. In our tests in GaN, this method's emission peaks were 0.15 to 0.9 eV too low.", "At a charge of −1, but for the move of the conduction-band bottom to HSE06's, electrons are bound hardly more deeply than in the perfect crystal, if at all, and may lie on the host. So that charge isn't counted. The closed shell at a charge of 0 came out unstable beside a stable open one, from whose structure it wasn't started. So a lower form or spin of it may have been missed, and its energy and levels aren't settled. That charge may be the lowest in mid-gap, so the energy there isn't settled. Whether a charge more negative than 0 is stable isn't known, since that turns on an energy that this method can't give.", "These numbers aren't settled, and are only for information. The charges that came out stable are +4, +1, −1 and −2. With the Fermi level at the valence-band top, the formation energy came out at 5.09 eV at a charge of 0, 7.75 eV at −1 and 11.71 eV at −2. Counted from the valence-band top, the runs put the level (+1/−1) at 3.61 eV and the level (−1/−2) at 3.96 eV. In mid-gap the formation energy came out at 1.43 eV.", "With the Fermi level at the valence-band top, the formation energy is −3.50 eV at a charge of +3. By these runs that charge is never stable.", "O₂ is taken as no richer than at 1000 K and 1 bar, and all else is at 0 K. With the Fermi level less than 2.04 eV above the valence-band top its energy is below zero, so it would form until it had pushed the Fermi level back."]}, "run_times": {"this_property": ["Our DFT code, r²SCAN single point (64 atoms, 12 k-points): 22 s on 4 vCPUs (AMD EPYC).", "Our DFT code, HSE06 single point (64 atoms, 8 k-points): 4.4 min on 32 vCPUs (Intel Xeon).", "Our DFT code, r²SCAN single point with band energies (64 atoms, 45 k-points, bands at 4 k-points): 23 s on 16 vCPUs (AMD EPYC).", "Our DFT code, r²SCAN DFPT Γ-point phonons, permittivity and Born charges with their ground state (64 atoms, 12 k-points, further k-points of its own for the field's response): 13 min on 16 vCPUs (Intel Xeon).", "pydefect, finite-size charge corrections, 29 runs: 2 to 4 s each on 4 vCPUs, summing to 64 s.", "Its runs, timed or not, include those on the perfect crystal, and any on an element, but not those behind its hull of competing phases."]}}